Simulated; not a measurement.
{"material": "Cd(0001) on MgO(001) (rock salt structure)", "family": "metal films on oxides and halides", "design": {"metal": "Cd(0001)", "substrate": "MgO(001)"}, "interface": "Cd(0001) on MgO(001) (rock salt structure)", "metal_structure": "hcp", "model": "A clean film on a clean face, at 0 K. It is strained to a common cell with at least six of its atoms to a layer, and never to a smaller one or a multiple of that, even where the two lattices match, so it usually meets the face at many different sites. The work of adhesion is the work to part them, or twice the metal's surface energy if that is less. The contact angle follows from it by the Young–Dupré equation.", "method": "r²SCAN+rVV10 with PAW, in the DFT code. The learned potential PET-MAD searched for the face's reconstruction and the film's placing, and DFT relaxed the lowest that it found, with the ceramic's lower half held and the film's outer layers rigid. There is no dipole correction. Each material's crystal, the ceramic's surface energy and the metal's were calculated once beforehand, and aren't among this design's timed runs. The crystals are from the DFT code, and a surface energy whose method isn't given above is from the DFT code.", "check_against_measurements": {"summary": "The work of adhesion was compared with published wetting, mostly read at second hand (Harding 1970, Ogino 1973, Li 1992, Gladkikh 2015, and others). Nearly all is of liquid drops, whose works were divided by 0.78, the median ratio of the liquids' measured tensions to the calculated surface energies. On 46 pairs, changes were 0.73 J/m² off, against 0.84 for predicting none, but changes of substrate alone were no better than predicting none, and Fe, Co and Ni on silica came out about 1 J/m² too low. So the least change is supported only for a change of metal. A single contact angle, fitted to all pairs, does better, at 0.60. Pairs that reacted in the laboratory were left out, though some are allowed here, such as Ti on MgO. The angle was not scored, and the height and the barrier are unchecked. Three pairs that were found later, on Y₂O₃ and BaTiO₃, were missed by 0.4 to 0.6 J/m², and leave those figures nearly as they are. Only 16 of the listed crystals were compared, so the rest are unchecked, as are films of Sb, Bi and compounds.", "properties": {"work of adhesion": {"bar": "missed, with an error in a change of 0.73 J/m² where at most 0.45 was allowed, and 73% of signs right where 80% were needed", "least_change_taken_as_resolved": "0.8 J/m²"}}, "failed": {"a work of adhesion's change between two substrates": "an error in a change of 0.68 J/m², against a bar of 0.45 and 0.60 for predicting no change"}}, "known_limit": "The work to part is the strained film's, while the metal's surface energy is the unstrained one. The contact angle, the cap on the work of adhesion and any interface energy therefore mix the two, and may be biased where the strain changes the film's area by over 5%, as it does in this cell. The size of that bias wasn't calculated.", "work_of_adhesion_J_per_m2": 0.47, "work_to_part_J_per_m2": 0.47, "work_to_part_before_sides_relax_J_per_m2": 0.52, "work_to_part_by_PET_MAD_J_per_m2": 0.16, "given_back_as_sides_relax_J_per_m2": {"film": 0.03, "ceramic": 0.01}, "contact_angle_degrees": null, "metal_surface_energy_J_per_m2": 0.46, "ceramic_surface_energy_mean_of_both_faces_J_per_m2": 1.26, "first_layer_above_highest_ceramic_atom_angstrom": 3.04, "first_layer_to_nearest_ceramic_atom": {"Cd–O": {"least_angstrom": 2.63, "mean_angstrom": 3.3, "film_atoms": 12, "film_atoms_near_the_least": 2, "near_means_within_angstrom": 0.35}, "Cd–Mg": {"least_angstrom": 3.36, "mean_angstrom": 3.4, "film_atoms": 12, "film_atoms_near_the_least": 12, "near_means_within_angstrom": 0.35}}, "in_the_top_angstrom_of_a_cell_of_the_bare_face": "1 O and 1 Mg", "area_angstrom2": 96.8, "film_principal_strains": [0.0576, -0.0008], "angle_as_laid_between_film_shortest_in_plane_bond_and_face_shortest_repeat_degrees": 14.0, "k_mesh": [3, 3, 1], "electron_barrier_with_HSE06_edges_eV": 3.64, "ceramic_HSE06_gap_on_its_mesh_eV": 6.61, "barrier_range_over_the_middle_atoms_eV": 0.2, "barrier_definition": "The bulk's HSE06 conduction edge, lined up on the electrostatic potential at the slab's middle atoms, less the slab's r²SCAN+rVV10 Fermi level. The range is the span of those atoms' line-ups. That span is between single sites of a thin, relaxed slab, and isn't the mean's error. In 173 test designs the innermost atoms alone moved the mean by at most about 0.25 eV.", "structure_relaxed_by_PET_MAD": {"cell_angstrom": [[2.966, 8.899, 0.0], [-8.899, 5.933, 0.0], [0.0, 0.0, 29.102]], "elements": ["O", "O", "O", "O", "O", "O", "O", "O", "O", "O", "O", "Mg", "Mg", "Mg", "Mg", "Mg", "Mg", "Mg", "Mg", "Mg", "Mg", "Mg", "O", "O", "O", "O", "O", "O", "O", "O", "O", "O", "O", "Mg", "Mg", "Mg", "Mg", "Mg", "Mg", "Mg", "Mg", "Mg", "Mg", "Mg", "O", "O", "O", "O", "O", "O", "O", "O", "O", "O", "O", "Mg", "Mg", "Mg", "Mg", "Mg", "Mg", "Mg", "Mg", "Mg", "Mg", "Mg", "O", "O", "O", "O", "O", "O", "O", "O", "O", "O", "O", "Mg", "Mg", "Mg", "Mg", "Mg", "Mg", "Mg", "Mg", "Mg", "Mg", "Mg", "Cd", "Cd", "Cd", "Cd", "Cd", "Cd", "Cd", "Cd", "Cd", "Cd", "Cd", "Cd", "Cd", "Cd", "Cd", "Cd", "Cd", "Cd", "Cd", "Cd", "Cd", "Cd", "Cd", "Cd", "Cd", "Cd", "Cd", "Cd", "Cd", "Cd", "Cd", "Cd", "Cd", "Cd", "Cd", "Cd", "Cd", "Cd", "Cd", "Cd", "Cd", "Cd", "Cd", "Cd", "Cd", "Cd", "Cd", "Cd"], "positions_angstrom": [[-4.45, 7.416, 5.5], [-4.45, 10.383, 5.5], [-4.45, 13.349, 5.5], [-1.483, 4.45, 5.5], [-1.483, 7.416, 5.5], [-1.483, 10.383, 5.5], [-4.45, 4.45, 5.5], [-7.416, 7.416, 5.5], [1.483, 4.45, 5.5], [1.483, 7.416, 5.5], [-1.483, 1.483, 5.5], [-5.933, 5.933, 5.54], [-5.933, 8.899, 5.54], [-5.933, 11.866, 5.54], [-2.966, 2.966, 5.54], [-2.966, 5.933, 5.54], [-2.966, 8.899, 5.54], [-2.966, 11.866, 5.54], [0.0, -0.0, 5.54], [-0.0, 2.966, 5.54], [0.0, 5.933, 5.54], [0.0, 8.899, 5.54], [-5.933, 5.933, 7.622], [-5.933, 8.899, 7.622], [-5.933, 11.866, 7.622], [-2.966, 2.966, 7.622], [-2.966, 5.933, 7.622], [-2.966, 8.899, 7.622], [-2.966, 11.866, 7.622], [0.0, 0.0, 7.622], [0.0, 2.966, 7.622], [0.0, 5.933, 7.622], [0.0, 8.899, 7.622], [-4.45, 7.416, 7.622], [-4.45, 10.383, 7.622], [-4.45, 13.349, 7.622], [-1.483, 4.45, 7.622], [-1.483, 7.416, 7.622], [-1.483, 10.383, 7.622], [-4.45, 4.45, 7.622], [-7.416, 7.416, 7.622], [1.483, 4.45, 7.622], [1.483, 7.416, 7.622], [-1.483, 1.483, 7.622], [-4.448, 7.414, 9.723], [-4.449, 10.381, 9.721], [-4.449, 13.348, 9.721], [-1.484, 4.452, 9.724], [-1.482, 7.417, 9.721], [-1.482, 10.384, 9.721], [-4.449, 4.451, 9.722], [-7.414, 7.415, 9.723], [1.484, 4.448, 9.722], [1.484, 7.417, 9.721], [-1.481, 1.485, 9.722], [-5.932, 5.931, 9.73], [-5.931, 8.898, 9.73], [-5.933, 11.865, 9.73], [-2.967, 2.968, 9.73], [-2.965, 5.935, 9.73], [-2.964, 8.9, 9.73], [-2.967, 11.865, 9.73], [0.001, -0.001, 9.73], [0.001, 2.967, 9.73], [0.001, 5.935, 9.73], [0.001, 8.901, 9.73], [-5.93, 5.927, 11.839], [-5.928, 8.895, 11.836], [-5.934, 11.863, 11.834], [-2.967, 2.971, 11.836], [-2.964, 5.937, 11.846], [-2.961, 8.899, 11.834], [-2.968, 11.864, 11.835], [0.004, -0.002, 11.835], [0.002, 2.968, 11.837], [0.0, 5.936, 11.832], [0.006, 8.904, 11.836], [-4.447, 7.415, 11.837], [-4.45, 10.378, 11.838], [-4.449, 13.344, 11.838], [-1.482, 4.451, 11.837], [-1.479, 7.42, 11.841], [-1.48, 10.384, 11.839], [-4.45, 4.448, 11.839], [-7.413, 7.413, 11.837], [1.482, 4.448, 11.838], [1.486, 7.416, 11.838], [-1.478, 1.485, 11.839], [-5.904, 21.774, 15.406], [-3.902, 19.587, 15.469], [-1.952, 17.365, 15.414], [-8.871, 21.041, 15.198], [-6.88, 18.821, 15.443], [-4.924, 16.612, 15.456], [-2.932, 14.405, 15.288], [-9.843, 18.084, 15.411], [-7.902, 15.836, 15.455], [-5.894, 13.647, 15.388], [-0.936, 20.338, 15.427], [-7.897, 24.011, 15.418], [-7.495, 22.313, 18.114], [-5.506, 20.109, 18.142], [-3.521, 17.873, 18.152], [-1.547, 15.64, 18.08], [-8.479, 19.374, 18.104], [-6.497, 17.142, 18.155], [-4.509, 14.91, 18.119], [-2.536, 12.697, 18.109], [-9.467, 16.394, 18.151], [-4.515, 23.068, 18.137], [-2.528, 20.852, 18.143], [-0.56, 18.608, 18.141], [-5.9, 21.795, 20.817], [-3.922, 19.57, 20.817], [-1.945, 17.346, 20.817], [-8.866, 21.054, 20.817], [-6.889, 18.829, 20.817], [-4.911, 16.604, 20.817], [-2.933, 14.379, 20.817], [-9.855, 18.087, 20.817], [-7.878, 15.862, 20.817], [-5.9, 13.638, 20.817], [-0.956, 20.312, 20.817], [-7.878, 24.02, 20.817], [-7.548, 22.29, 23.602], [-5.57, 20.065, 23.602], [-3.593, 17.84, 23.602], [-1.615, 15.615, 23.602], [-8.537, 19.323, 23.602], [-6.559, 17.098, 23.602], [-4.581, 14.874, 23.602], [-2.604, 12.649, 23.602], [-9.526, 16.357, 23.602], [-4.581, 23.031, 23.602], [-2.604, 20.806, 23.602], [-0.626, 18.582, 23.602]]}, "structure_relaxed_by_DFT": {"cell_angstrom": [[2.966, 8.899, 0.0], [-8.899, 5.933, 0.0], [0.0, 0.0, 29.102]], "elements": ["O", "O", "O", "O", "O", "O", "O", "O", "O", "O", "O", "Mg", "Mg", "Mg", "Mg", "Mg", "Mg", "Mg", "Mg", "Mg", "Mg", "Mg", "O", "O", "O", "O", "O", "O", "O", "O", "O", "O", "O", "Mg", "Mg", "Mg", "Mg", "Mg", "Mg", "Mg", "Mg", "Mg", "Mg", "Mg", "O", "O", "O", "O", "O", "O", "O", "O", "O", "O", "O", "Mg", "Mg", "Mg", "Mg", "Mg", "Mg", "Mg", "Mg", "Mg", "Mg", "Mg", "O", "O", "O", "O", "O", "O", "O", "O", "O", "O", "O", "Mg", "Mg", "Mg", "Mg", "Mg", "Mg", "Mg", "Mg", "Mg", "Mg", "Mg", "Cd", "Cd", "Cd", "Cd", "Cd", "Cd", "Cd", "Cd", "Cd", "Cd", "Cd", "Cd", "Cd", "Cd", "Cd", "Cd", "Cd", "Cd", "Cd", "Cd", "Cd", "Cd", "Cd", "Cd", "Cd", "Cd", "Cd", "Cd", "Cd", "Cd", "Cd", "Cd", "Cd", "Cd", "Cd", "Cd", "Cd", "Cd", "Cd", "Cd", "Cd", "Cd", "Cd", "Cd", "Cd", "Cd", "Cd", "Cd"], "positions_angstrom": [[-4.45, 7.416, 5.5], [-4.45, 10.383, 5.5], [-4.45, 13.349, 5.5], [-1.483, 4.45, 5.5], [-1.483, 7.416, 5.5], [-1.483, 10.383, 5.5], [-4.45, 4.45, 5.5], [-7.416, 7.416, 5.5], [1.483, 4.45, 5.5], [1.483, 7.416, 5.5], [-1.483, 1.483, 5.5], [-5.933, 5.933, 5.54], [-5.933, 8.899, 5.54], [-5.933, 11.866, 5.54], [-2.966, 2.966, 5.54], [-2.966, 5.933, 5.54], [-2.966, 8.899, 5.54], [-2.966, 11.866, 5.54], [0.0, -0.0, 5.54], [0.0, 2.966, 5.54], [0.0, 5.933, 5.54], [0.0, 8.899, 5.54], [-5.933, 5.933, 7.622], [-5.933, 8.899, 7.622], [-5.933, 11.866, 7.622], [-2.966, 2.966, 7.622], [-2.966, 5.933, 7.622], [-2.966, 8.899, 7.622], [-2.966, 11.866, 7.622], [0.0, 0.0, 7.622], [0.0, 2.966, 7.622], [0.0, 5.933, 7.622], [0.0, 8.899, 7.622], [-4.45, 7.416, 7.622], [-4.45, 10.383, 7.622], [-4.45, 13.349, 7.622], [-1.483, 4.45, 7.622], [-1.483, 7.416, 7.622], [-1.483, 10.383, 7.622], [-4.45, 4.45, 7.622], [-7.416, 7.416, 7.622], [1.483, 4.45, 7.622], [1.483, 7.416, 7.622], [-1.483, 1.483, 7.622], [-4.448, 7.405, 9.732], [-4.451, 10.376, 9.715], [-4.445, 13.349, 9.718], [-1.49, 4.458, 9.728], [-1.489, 7.413, 9.723], [-1.483, 10.385, 9.714], [-4.448, 4.458, 9.73], [-7.409, 7.41, 9.725], [1.479, 4.447, 9.718], [1.482, 7.416, 9.713], [-1.48, 1.488, 9.715], [-5.936, 5.929, 9.722], [-5.935, 8.898, 9.722], [-5.937, 11.862, 9.718], [-2.965, 2.966, 9.721], [-2.965, 5.935, 9.72], [-2.964, 8.902, 9.721], [-2.97, 11.861, 9.719], [-0.0, -0.001, 9.72], [0.001, 2.967, 9.722], [0.002, 5.935, 9.722], [0.004, 8.904, 9.718], [-5.934, 5.916, 11.885], [-5.929, 8.891, 11.829], [-5.939, 11.859, 11.814], [-2.972, 2.973, 11.829], [-2.968, 5.942, 11.906], [-2.957, 8.901, 11.829], [-2.975, 11.858, 11.822], [0.002, -0.006, 11.822], [-0.0, 2.968, 11.824], [-0.003, 5.944, 11.834], [0.007, 8.909, 11.816], [-4.454, 7.432, 11.815], [-4.455, 10.378, 11.809], [-4.468, 13.329, 11.804], [-1.472, 4.443, 11.819], [-1.464, 7.438, 11.806], [-1.479, 10.386, 11.806], [-4.457, 4.426, 11.811], [-7.425, 7.418, 11.82], [1.482, 4.449, 11.815], [1.487, 7.42, 11.805], [-1.478, 1.486, 11.811], [-5.97, 21.677, 14.897], [-3.904, 19.58, 15.148], [-2.014, 17.322, 14.99], [-8.923, 20.931, 14.527], [-6.906, 18.765, 15.108], [-4.975, 16.58, 15.139], [-2.986, 14.423, 14.627], [-9.864, 18.04, 14.959], [-7.981, 15.753, 15.088], [-5.93, 13.633, 14.976], [-0.936, 20.345, 15.01], [-7.985, 23.907, 14.926], [-7.446, 22.374, 17.683], [-5.475, 20.162, 17.739], [-3.464, 17.915, 17.754], [-1.49, 15.687, 17.652], [-8.446, 19.43, 17.698], [-6.456, 17.185, 17.772], [-4.444, 14.945, 17.709], [-2.482, 12.75, 17.666], [-9.428, 16.449, 17.738], [-4.47, 23.111, 17.729], [-2.474, 20.897, 17.728], [-0.504, 18.659, 17.71], [-5.889, 21.808, 20.387], [-3.912, 19.583, 20.387], [-1.934, 17.358, 20.387], [-8.856, 21.067, 20.387], [-6.878, 18.842, 20.387], [-4.9, 16.617, 20.387], [-2.923, 14.392, 20.387], [-9.844, 18.1, 20.387], [-7.867, 15.875, 20.387], [-5.889, 13.65, 20.387], [-0.945, 20.325, 20.387], [-7.867, 24.033, 20.387], [-7.537, 22.303, 23.172], [-5.56, 20.078, 23.172], [-3.582, 17.853, 23.172], [-1.604, 15.628, 23.172], [-8.526, 19.336, 23.172], [-6.548, 17.111, 23.172], [-4.571, 14.886, 23.172], [-2.593, 12.662, 23.172], [-9.515, 16.37, 23.172], [-4.571, 23.044, 23.172], [-2.593, 20.819, 23.172], [-0.615, 18.594, 23.172]]}, "notes_on_the_results": {"why_null": "Values of contact_angle_degrees that aren't known to be sound are left out."}, "run_times": ["search of a film's placings with PET-MAD (136 atoms): 70 s on 16 vCPUs (AMD EPYC).", "r²SCAN+rVV10 relaxation of a slab, 5 runs (48 to 136 atoms): 62 to 982 s each on 16 vCPUs (AMD EPYC, Intel Xeon).", "r²SCAN+rVV10 relaxation of a joined cell (136 atoms): 220 s on 16 vCPUs (AMD EPYC).", "r²SCAN+rVV10 relaxation of a bare slab, 2 runs (88 atoms): 220 to 284 s each on 16 vCPUs (Intel Xeon).", "r²SCAN+rVV10 relaxation of a bare film in the DFT code, 2 runs (48 atoms): 215 to 479 s each on 16 vCPUs (Intel Xeon).", "r²SCAN+rVV10 single point of a crystal (2 atoms): 12 s on 16 vCPUs (Intel Xeon).", "HSE06 single point of a crystal (2 atoms): 19 s on 16 vCPUs (Intel Xeon).", "r²SCAN+rVV10 single point of a joined cell (136 atoms): 73 s on 16 vCPUs (AMD EPYC)."]}